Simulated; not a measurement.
{"formula": "TlPbBr3", "space_group": "R3c", "property": "orbital make-up of the electronic states", "method": {"name": "r²SCAN+rVV10, with Löwdin's projections of the states", "program": "our DFT code", "known_error": "In our tests on 61 crystals, our DFT code and VASP agreed within 0.05 eV on a centre and 1 point on a share nine times in ten, but another choice of orbitals often changes a share by 10 to 60% of itself, and typically moves a centre by 0.1 eV, or by 0.3 for an early metal's d and 0.7 for a metal's p."}, "notes": ["Our DFT code projects the states on free atoms' orbitals, made orthogonal by Löwdin's method, and our own script averages over energy, so counts and shares are approximate.", "A shell's centre is the mean energy of the middle 80% of its filled states, over all its element's atoms, and its marks are the means around their 10% and 90% points. Its count includes its share of the bonds, so a formally empty shell has one too.", "Energies are from the valence-band top, and states are counted down to −17 eV. A shell may have gaps between its marks, so its centre is a mean and needn't be a level. Weight in a distant band can pull a mark far out, and the centre too.", "The shares of the highest filled and the lowest empty state are means over any states that are degenerate with them. Those within 0.3 eV can differ, since a flatter band nearby can outweigh that state.", "The rest of the states lies in shells that aren't named, such as most elements' outer s, or in no orbital, as between the atoms.", "These states are calculated without spin–orbit coupling, which would split Br 4p, Pb 6p and Tl 6p.", "The remaining notes are on the crystal's structure and ground state.", "Without spin–orbit coupling, the gap in r²SCAN+rVV10 of a halide of Tl or Pb is typically about 10% too narrow.", "With spin–orbit coupling a gap in r²SCAN+rVV10 is usually too narrow, so it needn't be nearer the real one than the gap without."], "caution": "The crystal's structure or ground state is in some doubt; see the notes after the results.", "structure": {"cell": {"a": 8.171, "c": 19.296}, "sites": [["Tl", "6a", 0, 0, 0], ["Pb", "6a", 0, 0, 0.2229], ["Br", "18b", 0.0734, 0.361, 0.2933]], "relaxed_in": "r²SCAN+rVV10", "starting_structure": "a calculated one from the Alexandria database"}, "values": {"filled_shells": {"Tl 6s": {"electrons_per_atom": 2.0, "centre_eV": -3.72, "lower_mark_eV": -4.7, "upper_mark_eV": -0.7}, "Tl 6p": {"electrons_per_atom": 0.8, "centre_eV": null, "lower_mark_eV": null, "upper_mark_eV": -1.5}, "Pb 6s": {"electrons_per_atom": 2.0, "centre_eV": -6.72, "lower_mark_eV": -8.4, "upper_mark_eV": -0.9}, "Pb 6p": {"electrons_per_atom": 1.4, "centre_eV": null, "lower_mark_eV": null, "upper_mark_eV": -1.8}, "Br 4p": {"electrons_per_atom": 5.4, "centre_eV": -1.88, "lower_mark_eV": -3.6, "upper_mark_eV": -0.8}}, "shares_within_0.3_eV_of_the_valence_band_top_percent": {"Br 4p": 71, "Pb 6s": 22, "Pb 6p": 3, "Tl 6s": 2, "the rest": 1}, "shares_within_0.3_eV_of_the_conduction_band_bottom_percent": {"Pb 6p": 67, "Tl 6p": 13, "Br 4p": 8, "the rest": 12}, "shares_of_the_highest_filled_state_percent": {"Br 4p": 70, "Pb 6s": 25, "Pb 6p": 3, "Tl 6s": 1, "the rest": 1}, "shares_of_the_lowest_empty_state_percent": {"Pb 6p": 78, "Br 4p": 6, "Tl 6p": 4, "the rest": 11}}, "ground_state": {"method": "r²SCAN+rVV10", "program": "our DFT code", "energy_above_hull_meV_per_atom": 60, "magnetic_order": "none"}, "notes_on_the_results": {"notes": ["Part of Tl 6p lies far down, among the s bands, which pull its lower mark down to −14.3 eV, and can pull its centre too, which comes out at −4.05 eV, so neither is given as a value.", "Part of Pb 6p lies far down, among the s bands, which pull its lower mark down to −14.2 eV, and can pull its centre too, which comes out at −4.13 eV, so neither is given as a value.", "The remaining notes are on the crystal's structure and ground state.", "Another structure of this formula, one built by analogy in space group Cmcm, lies 43 meV per atom below the crystal."]}, "run_times": {"this_property": ["Our DFT code, r²SCAN+rVV10 single point with density of states (10 atoms, 4×4×4 k-mesh, 9×9×9 k-mesh for the density of states): 51 s on 16 vCPUs (Intel Xeon)."]}}